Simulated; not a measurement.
{"formula": "TbVO4", "space_group": "I4_1/amd", "property": "relaxed structure and formation energy", "method": {"name": "r²SCAN", "program": "our DFT code", "known_error": "On compounds of trivalent lanthanides with 4f in the core in our tests, it missed measured volumes by 1.5% and five formation enthalpies by 0.1 eV per atom on average. Its competing phases and elements may have used one too. Put on one zero, their energies agreed within 0.13 meV per atom in nine of ten, but about one magnetic run in fifty ended in another state."}, "notes": ["A learned potential took the relaxation's first steps, and DFT finished it. No distortion of lower symmetry was looked for, except any that an order of spins or orbitals brings, so the crystal may be unstable against one.", "The hull is built from a list of measured and predicted phases of these elements, in the same method. Most of those were relaxed by a learned potential and then loosely by DFT, which in a few left the potential's cell as it was.", "Tb is calculated as trivalent, with its 4f electrons held in the core, so their moment and levels are left out. Its PAW file is pslibrary's, regenerated with an added f projector that was set by agreement with VASP.", "The gap in r²SCAN is usually too narrow, but the 4f levels that are left out, above all Pr's and Tb's, can really lie inside a wide gap, and make the real one narrower still."], "values": {"formation_energy_eV_per_atom": -3.307, "energy_above_hull_meV_per_atom": 0, "band_gap_eV": 3.35, "gap_is_direct": true, "least_direct_gap_eV": 3.35, "density_g_per_cm3": 5.64, "volume_Å3_per_atom": 13.43, "magnetic_order_without_4f_moments": "none", "dimensions_of_bonding": 3, "is_polar": false, "nearest_neighbours_Å": {"V–O": 1.71, "Tb–O": 2.32}, "neighbours": {"Tb": "8 O (4 at 2.32 and 4 at 2.44 Å) [distorted TbO₈ triangular dodecahedron]", "V": "4 O at 1.71 Å [VO₄ tetrahedron, angles 100 to 114°]", "O": "1 V at 1.71 Å and 2 Tb at 2.32 and 2.44 Å"}, "shortest_distances_of_other_pairs_Å": {"Tb–V": 3.15, "Tb–Tb": 3.91, "V–V": 3.91}, "lowest_mixture_of_other_formulas": [{"formula": "Tb5V2O12", "space_group": "C2/m", "share_of_atoms": 0.633, "formation_energy_eV_per_atom": -3.521, "structure_is_from": "Alexandria"}, {"formula": "V2O5", "space_group": "P4/n", "share_of_atoms": 0.35, "formation_energy_eV_per_atom": -2.478, "structure_is_from": "our own calculations"}, {"formula": "O2", "space_group": "C2/m", "share_of_atoms": 0.017, "formation_energy_eV_per_atom": -0.028, "structure_is_from": "the Materials Project"}], "energy_above_that_mixture_meV_per_atom": -209}, "measured": ["Measured at an unlisted temperature: a = 7.177 Å and c = 6.329 Å (Fuess and Kallel, Journal of Solid State Chemistry 5, 11, 1972; COD 1526059). The relaxed volume is 1.1% smaller. In the measured cell, the relaxed fractional coordinates put every atom within 0.02 Å of its measured place.", "The measured effective moment of the f ion is about 9.71 μB, fitted above 50 K, by a Curie–Weiss fit to susceptibility, on a polycrystal (Ranaut and Mukherjee, Scientific Reports, 2023).", "The measured bulk modulus is 122 ± 5 GPa, at room temperature, by x-ray diffraction under pressure, on a powder (Errandonea et al., arXiv:1201.5247, 2012).", "The measured pressure of the first change of structure is 6.4 GPa, to a scheelite-type structure, at room temperature, by synchrotron x-ray diffraction, on a powder (Errandonea et al., arXiv:1201.5247, 2012).", "The measured highest Raman-active phonon that isn't an LO mode is 885 cm⁻¹, at room temperature, by Raman spectroscopy (quoted by Errandonea and Garg, arXiv:1805.12418, 2018).", "The measured elastic constants are C₁₁ = 240 GPa, C₁₂ = 55 ± 3 GPa and C₆₆ = 13.1 GPa (quoted by Errandonea and Garg, arXiv:1805.12418, 2018).", "Measured: volume 13.44 Å³/atom (diffraction)."], "structure": {"origin_choice": 2, "cell": {"a": 7.157, "c": 6.291}, "sites": [["Tb", "4a", 0, 0.75, 0.125], ["V", "4b", 0, 0.25, 0.375], ["O", "16h", 0, 0.0667, 0.2015]], "relaxed_in": "r²SCAN", "before_relaxation": {"source": "a measured one from the Crystallography Open Database", "space_group": "I4_1/amd", "origin_choice": 2, "cell": {"a": 7.177, "c": 6.329}, "sites": [["Tb", "4a", 0, 0.75, 0.125], ["V", "4b", 0, 0.25, 0.375], ["O", "16h", 0, 0.065, 0.201]]}}, "notes_on_the_results": {"notes": ["The formation energy is relative to hcp Tb (with weak ferromagnetic 5d moments in r²SCAN; another order or stacking of that metal may lie slightly lower), bcc V and O₂ molecules.", "The V₂O₅ in the mixture lies 12 meV per atom below a measured form, which is in space group Pmmn (COD 2020756).", "An estimate puts this formula's other structure higher. It rests on a stored DFT result in our DFT code's r²SCAN+rVV10, shifted by a fit to the scale of our DFT code's r²SCAN. Only the shift depends on a structure that a learned potential relaxed. The nearest is in space group I4_1/a, and is estimated to lie about 20 meV per atom higher.", "The relaxed crystal is itself among the listed phases, one from the Materials Project, and the Materials Project or the COD lists a sample in its space group.", "Formation energies here have false steps from one lanthanide to the next. In our tests against measurement, and relative to La₂O₃, the sesquioxides in plain r²SCAN are bound too weakly by 0.4 eV for each Pr, 0.25 for Nd and 0.1 for Sm, and too strongly for Tb to Tm. The steps are smaller in alloys. The energy above the hull mostly cancels these steps. These calculations overstate the lanthanides' contraction. In our r²SCAN tests against measured cells, insulators' volumes were typically 2% too large with Pr or Nd and 1 to 2% too small with Dy to Tm, against 0.5% too large with Y, La or Lu.", "No moments survive from a start with parallel spins.", "The band gap is direct, at Γ."]}, "run_times": {"relaxation_and_ground_state": ["Our DFT code, r²SCAN single point, 2 runs (12 atoms): 6 s (4×4×4 k-mesh, spin-polarised) and 10 s (256 k-points) on 4 vCPUs.", "Our DFT code, r²SCAN relaxation (12 atoms, 4×4×4 k-mesh, 6 steps): 7 s on 4 vCPUs (AMD EPYC 9R45).", "Our DFT code, r²SCAN single point with band energies, 3 runs (12 atoms, 4×4×4 k-mesh): from 6 s (bands at 9 k-points) to 9 s (bands at 60 k-points) on 4 vCPUs, summing to 21 s.", "Together these used 2.9 vCPU-minutes."]}}